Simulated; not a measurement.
{"formula": "RbPd(SO4)2", "space_group": "C2/m", "property": "band gap", "method": {"name": "HSE06, without phonons or spin–orbit coupling", "program": "dft", "known_error": "In our one test on a magnet of a 4d or 5d metal HSE06's gap was about 2 eV wider than the measured one, and in 44 magnetic insulators of 3d metals it missed by 0.7 eV on average."}, "notes": ["Whether the gap is direct is judged in the zone of the magnetic cell, which is twice as large as the crystal's primitive cell and folds its bands.", "The remaining notes are on the crystal's structure and ground state.", "r²SCAN can choose the wrong magnetic order, or give one to a crystal that really has none."], "values": {"band_gap_eV": 2.15, "gap_type": "indirect", "least_direct_gap_eV": 2.2, "sizes_of_the_largest_moments_within_atomic_spheres_μB": {"Pd": 0.65}}, "structure": {"cell": {"a": 8.393, "b": 5.16, "c": 8.264, "beta": 93.73}, "sites": [["Rb", "2a", 0, 0, 0], ["Pd", "2c", 0, 0, 0.5], ["S", "4i", 0.38, 0, 0.6884], ["O", "4i", 0.2651, 0, 0.5491], ["O", "4i", 0.3171, 0, 0.8478], ["O", "8j", 0.0122, 0.2644, 0.3187]], "relaxed_in": "r²SCAN", "starting_structure": "a calculated one from the Alexandria database"}, "ground_state": {"method": "r²SCAN", "program": "dft", "energy_above_hull_meV_per_atom": 0, "band_gap_eV": 0.81, "magnetic_order": "antiferromagnetic"}, "run_times": {"this_property": ["HSE06 single point with band energies (24 atoms, 30 k-points, bands at 6 k-points, spin-polarised): 79 s on 16 vCPUs (Intel Xeon)."]}}